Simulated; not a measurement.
{"formula": "RaFeO3", "space_group": "R3m", "property": "altermagnetism and spin splitting", "method": {"name": "r²SCAN+U (U = 2.5 eV on Fe)", "program": "dft", "known_error": "Its classing of a given order agreed with a second analysis for all 137 antiferromagnets in our tests, so it is as sure as the calculated order and structure."}, "notes": ["The values leave out spin–orbit coupling.", "The remaining notes are on the crystal's structure and ground state.", "Nearly all the compounds of Ra from which the hull is built are copies of like elements' compounds, so a missing competing phase is likelier than usual.", "In our tests on oxides, the gap in r²SCAN with a U missed measured ones by 0.5 eV on average, and was about as often too wide as too narrow.", "r²SCAN+U can choose the wrong magnetic order, or give one to a crystal that really has none."], "caution": "The crystal's structure or ground state is in some doubt; see the notes after the results.", "values": {"is_altermagnet": false, "largest_spin_moment_within_a_sphere_μB": 3.81}, "structure": {"cell": {"a": 5.825, "c": 28.296}, "sites": [["Ra", "3a", 0, 0, 0], ["Ra", "3a", 0, 0, 0.1613], ["Ra", "3a", 0, 0, 0.4157], ["Ra", "3a", 0, 0, 0.5744], ["Fe", "3a", 0, 0, 0.2923], ["Fe", "3a", 0, 0, 0.693], ["Fe", "3a", 0, 0, 0.7866], ["Fe", "3a", 0, 0, 0.8787], ["O", "9b", 0.1642, 0.8358, 0.3274], ["O", "9b", 0.1917, 0.8083, 0.4978], ["O", "9b", 0.1456, 0.8544, 0.749], ["O", "9b", 0.156, 0.844, 0.9118]], "relaxed_in": "r²SCAN+U (U = 2.5 eV on Fe)", "starting_structure": "a guess, made by putting other elements into another crystal's structure, with its cell estimated from like compounds, by learned potentials and a fit to DFT's volumes"}, "ground_state": {"method": "r²SCAN+U", "program": "dft", "energy_above_hull_meV_per_atom": 0, "magnetic_order": "antiferromagnetic"}, "notes_on_the_results": {"notes": ["In the calculated order, spins are opposed in all of the Fe3–Fe4 pairs at 2.61 Å and in all of the Fe2–Fe3 pairs at 2.65 Å. An element's sites are numbered as they come in the structure. The real crystal's pattern can be another.", "It isn't an altermagnet, since a translation takes one spin's atoms to the other's, which makes the two spins' bands the same at every k-point. None of the orders that were searched is one.", "The remaining notes are on the crystal's structure and ground state.", "The crystal's relaxation moved far from the starting structure."]}}